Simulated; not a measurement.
{"formula": "Sc2Hf2O7", "space_group": "C2/m", "property": "large polarons", "method": {"name": "r²SCAN, by Fröhlich's model and Feynman's solution of it, from the band masses, the Born charges and the vibrations at Γ", "program": "dft", "known_error": "In our tests on six simple semiconductors and halides, the electrons' coupling lay within 20% of the value that follows from measurements in five (listed by Devreese, arXiv:cond-mat/0004497) and was half of it in CuCl (whose measured phonon we took from memory), and holes, edges of d or f bands and compounds of Pb, Bi or Po weren't tested."}, "notes": ["Spin–orbit coupling is left out. Where an edge is made of the levels of Hf, other than s levels, it can change that carrier's mass severalfold, and the other values change with the mass.", "Masses are in electron masses, at the polar phonons' energy from each band edge, and α is the Fröhlich coupling. The model leaves out short-range forces, which can trap a carrier whatever its α.", "Here k is in the reciprocal vectors of the cell that is given.", "The remaining notes are on the crystal's structure and ground state.", "The gap in r²SCAN is typically 20 to 30% too narrow, by our tests."], "caution": "Some of these results are doubtful; see the notes after them.", "values": {"electron_frohlich_coupling": null, "electron_polaron_binding_meV": null, "electron_polaron_mass_m_e": null, "hole_frohlich_coupling": 4.7, "hole_polaron_binding_meV": 333, "hole_polaron_mass_m_e": null, "mean_longitudinal_polar_phonon_meV": 66}, "structure": {"cell": {"a": 6.655, "b": 8.94, "c": 5.448, "beta": 100.46}, "sites": [["Sc", "4g", 0, 0.3106, 0], ["Hf", "4i", 0.2584, 0, 0.3964], ["O", "2c", 0, 0, 0.5], ["O", "4i", 0.443, 0, 0.7411], ["O", "8j", 0.2284, 0.1831, 0.1952]], "relaxed_in": "r²SCAN", "starting_structure": "a calculated one from the Alexandria database"}, "ground_state": {"method": "r²SCAN", "program": "dft", "energy_above_hull_meV_per_atom": 169, "magnetic_order": "none"}, "notes_on_the_results": {"notes": ["ε∞ is 3.74 and ε₀ is 13.7, and 1/ε∞ − 1/ε₀, as a mean over directions, is 0.194. The longitudinal polar modes that screen most lie between 26 and 118 meV. One mean stands for them only roughly.", "Electrons, at the zone-boundary point k = (0, 1, 0): the conductivity mass is 2.0, and α uses ⟨√m⟩² = 2.3. Summed over the polar modes, α is 4.52, and with a mean phonon of 66 meV the length √(ħ/2mω) is 5.0 Å. The polaron is bound by 318 meV, and its mass is 8.3. With the band's anisotropy, the coupling is taken to add to the polaron's mass as α = 5.11 would in a round band. By direction and band, the masses run from about 1.5 to 9.4 or more, so one mass stands for them only roughly. So heavy a carrier, with so short a length, may really be a small polaron, which this model doesn't describe. None of these numbers for the electrons counts as a value, since in r²SCAN another valley at Γ, or a flat stretch of the band, lies within 0.05 eV of their edge, and the model leaves that out.", "Holes, at the zone-boundary point k = (0, 1, 0.5): the conductivity mass is 2.2, and α uses ⟨√m⟩² = 2.6. Summed over the polar modes, α is 4.70, and with a mean phonon of 66 meV the length √(ħ/2mω) is 4.7 Å. The polaron is bound by 333 meV, and its mass is 12. With the band's anisotropy, the coupling is taken to add to the polaron's mass as α = 5.55 would in a round band. By direction and band, the masses run from about 1.1 to 5.8 or more, so one mass stands for them only roughly. The polaron's mass counts as no value, since at so strong a coupling it rises steeply with any error in α, and the carrier may trap itself. Another valley at a point near k = (0.37, 0, −0.04), 0.06 eV further from the gap, is left out."]}, "run_times": {"this_property": ["r²SCAN DFPT Γ-point phonons, permittivity and Born charges with their ground state (11 atoms, 64 k-points, further k-points of its own for the field's response): 15 s on 16 vCPUs (AMD EPYC).", "r²SCAN single point with band energies, 7 runs (11 atoms, 64 k-points): from 11 s (bands at 15 k-points) to 26 s (bands at 105 k-points) on 4 vCPUs (Intel Xeon), summing to 1.9 min.", "Together these used 12 vCPU-minutes."]}}